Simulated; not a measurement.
{"formula": "Ba2CuAu3Bi4", "space_group": "P-4m2", "property": "orbital make-up of the electronic states", "method": {"name": "r²SCAN+rVV10, with Löwdin's projections of the states", "program": "our DFT code", "known_error": "In our tests on 61 crystals, our DFT code and VASP agreed within 0.05 eV on a centre and 1 point on a share nine times in ten, but another choice of orbitals often changes a share by 10 to 60% of itself, and typically moves a centre by 0.1 eV, or by 0.3 for an early metal's d and 0.7 for a metal's p."}, "notes": ["Our DFT code projects the states on free atoms' orbitals, made orthogonal by Löwdin's method, and our own script averages over energy, so counts and shares are approximate.", "A shell's centre is the mean energy of the middle 80% of its filled states, over all its element's atoms, and its marks are the means around their 10% and 90% points. Its count includes its share of the bonds, so a formally empty shell has one too.", "Energies are from the Fermi level, and states are counted down to −12 eV, or −17 for Ba 5p, Bi 6s and Bi 6p. A shell may have gaps between its marks, so its centre is a mean and needn't be a level. Weight in a distant band can pull a mark far out, and the centre too.", "Densities of states are of both spins, and are converged to about 5%, except beside narrow peaks and in dips. Those at the Fermi level are averaged over about 0.1 eV, so beside a steep edge they take in its tail.", "The rest of the states lies in shells that aren't named, such as most elements' outer s, or in no orbital, as between the atoms. Most metals' empty p shells aren't projected on, so their neighbours' counts and shares take in part of that weight.", "The empty d shell of Ba is projected on for the shares, and not for the counts.", "The d shell of Ba is wide enough to take in part of the neighbours' states, so its weight at the Fermi level can be too high.", "These states are calculated without spin–orbit coupling, which would split Au 5d, Ba 5p and Bi 6p."], "values": {"filled_shells": {"Ba 5p": {"electrons_per_atom": 6.0, "centre_eV": -14.07, "lower_mark_eV": -14.2, "upper_mark_eV": -13.7}, "Cu 3d": {"electrons_per_atom": 9.8, "centre_eV": -2.68, "lower_mark_eV": -3.2, "upper_mark_eV": -1.9}, "Au 5d": {"electrons_per_atom": 9.7, "centre_eV": -4.8, "lower_mark_eV": -5.6, "upper_mark_eV": -3.4}, "Bi 6s": {"electrons_per_atom": 1.9, "centre_eV": -11.15, "lower_mark_eV": -12.4, "upper_mark_eV": -5.4}, "Bi 6p": {"electrons_per_atom": 3.9, "centre_eV": -3.03, "lower_mark_eV": -5.9, "upper_mark_eV": -0.6}}, "states_at_the_fermi_level_per_eV_per_atom": 0.34, "mean_states_per_eV_per_atom_in_ranges_from_the_fermi_level": {"−1.5 to 0 eV": 0.46, "−0.3 to 0 eV": 0.4, "0 to 0.3 eV": 0.31, "0 to 1.5 eV": 0.32}, "shares_at_the_fermi_level_percent": {"Bi 6p": 59, "Ba 5d": 15, "Au 5d": 10, "Cu 3d": 4, "Bi 6s": 3, "the rest": 9}, "states_at_the_fermi_level_per_eV_per_atom_of_its_element": {"Ba 5d": 0.25, "Cu 3d": 0.13, "Au 5d": 0.12, "Bi 6s": 0.022, "Bi 6p": 0.5}}, "structure": {"cell": {"a": 4.915, "c": 11.524}, "sites": [["Ba", "2g", 0, 0.5, 0.2365], ["Cu", "1a", 0, 0, 0], ["Au", "1b", 0.5, 0.5, 0], ["Au", "2g", 0, 0.5, 0.6384], ["Bi", "1c", 0.5, 0.5, 0.5], ["Bi", "1d", 0, 0, 0.5], ["Bi", "2g", 0, 0.5, 0.8789]], "relaxed_in": "r²SCAN+rVV10", "starting_structure": "a calculated one from the Alexandria database"}, "ground_state": {"method": "r²SCAN+rVV10", "program": "our DFT code", "energy_above_hull_meV_per_atom": 54, "magnetic_order": "none"}, "notes_on_the_results": {"notes": ["Within 1.5 eV of the Fermi level the density of states, per eV and atom and averaged over about 0.1 eV, is highest (0.76) at +1.45 eV. Within 1.5 eV of the Fermi level it is lowest (0.14) at +0.65 eV."]}, "run_times": {"this_property": ["Our DFT code, r²SCAN+rVV10 single point with density of states, 2 runs (10 atoms, 147 k-points, 1,176-point k-mesh for the density of states): 44 to 57 s each on 16 vCPUs (AMD EPYC).", "Of these, the runs added for the analysis of the shells (methods run: r²SCAN+rVV10) used 15 vCPU-minutes.", "Of these, the runs added for the analysis of the Fermi level (methods run: r²SCAN+rVV10) used 12 vCPU-minutes.", "A calculation may also rest on runs that weren't added for it."]}}